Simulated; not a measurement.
{"conductor": "Cu (fcc)", "boundary": "Σ5 (310)[001] symmetric tilt boundary", "disorientation_deg": 36.9, "guest": "Si", "series": ["The resistance that guests add to the Σ5 (310)[001] symmetric tilt boundary of Cu (fcc)", "The resistance that Si adds to conductors' grain boundaries"], "method": "Landauer transmission at zero bias between two semi-infinite perfect crystals, from plane-wave PAW DFT in our DFT code, in r²SCAN, PBEsol and LAK (the meta-GGA of Lebeda, Aschebrock and Kümmel), all on one structure. The junction's potential comes from a slab of 84 atoms, with about 15 Å or more of each crystal, k-points that span 38 Å or more, a Gaussian smearing of 0.1 eV and no search for lower electronic states. Each crystal's potential comes from a bulk run of its own. The plane waves fade out smoothly around 450 eV in r²SCAN, 360 eV in PBEsol and 570 eV in LAK. The conductance per area, G, is averaged over the electrons' energies at 300 K, with the atoms at rest, and is summed over 1,370 inequivalent k-points in r²SCAN, which the program refined. With G₁ and G₂ the perfect crystals' ballistic conductances, the specific resistance is 1/G − (1/G₁ + 1/G₂)/2, a formula that takes the arriving electrons' directions to be randomised. 1 fΩ m² is 10⁻¹⁵ Ω m². Those sizes and methods are of the cell with 4.95 guests per nm². The clean boundary has the same cutoffs, in its own repeat.", "structure_found_by": "The clean boundary is flat, ordered and at 0 K. 1,189 trials on interatomic potentials, ranked by the learned potential PET-MAD, proposed its forms. r²SCAN relaxed the best in a periodic bicrystal, whose boundaries are about 12 Å apart, and this is the lowest that ended soundly, or the simplest that ties with it. It was then set between two perfect crystals at r²SCAN's lattice, which were held at the offset of that bicrystal's grains, and r²SCAN relaxed the 17 Å between them again, in a slab with about 7 Å or more of each. At 1.24 guests per nm², a learned potential proposed the guest's sites, r²SCAN relaxed 7 of them, and the lowest sound one was taken. Each denser cell starts from that site in a smaller repeat, with no new search, so it needn't be the lowest form at its coverage, and whether it would form wasn't calculated. Every cell was relaxed as a bicrystal with guests at one of its two boundaries, whose grains could part and slide, and then between perfect crystals as the clean one was. The guests are an ordered array, and not a random one. The dilute guest had no moment over 0.1 μB, so no cell has spin.", "tests": "On 15 ordered grain boundaries in 11 conductors, 25 Å of each crystal in the slab changed the resistance by at most 0.5%. Relaxing a region about 10 Å thicker around each of those boundaries changed its resistance by at most 2%. As a second code, SIESTA with TBtrans repeated 200 of our smaller ordered boundaries in PBEsol, on the same structures and by the same formula. Of those, 95 had a guest, and 183 were drawn at random. It gave no result on 2 more. Our DFT code's whole resistance differed from SIESTA's by a median 1.3%, and by at most 20%. In seven null tests, in which the guest was the host's own atom in a shaken supercell, the resistance came within 1.5% of the clean boundary's, and our margin for a real change is twice that. Without the refined run, what the guests add in the main method moved by a median 0.2% of the clean boundary's resistance, and by at most 3%, in 51 cells of 19 cases. A null test at copper's coherent twin was then 3.6% off, so without that run the margin is 7% at a boundary that reflects under a tenth.", "lab_check": "We found no usable measurement of what a known amount of an impurity adds to a boundary's resistance. On elemental metals' clean boundaries this method missed its lab check, as in earlier studies, since real polycrystals resisted up to several times as much.", "the_dilute_site": {"about": "In r²SCAN, PBEsol and RPBE, on r²SCAN's structures, scaled to each method's lattice, at a fixed length and at 0 K. A negative energy favours the boundary over the guest's lowest site in the bulk. In 20 tests, twice the area moved such an energy by about 0.04 eV on average (3 to 6% of the mean size), and by 0.2 eV at most. The lab check above isn't of these energies.", "sort": "in place of Cu", "distance_from_the_boundary's_plane_A": 0.0, "segregation_energy_eV": {"r²SCAN": -0.35, "PBEsol": -0.34, "RPBE": -0.31}}, "by_coverage": [{"guests_per_nm2": 1.24, "guests'_spacing_along_their_rows_and_between_those_A": [9.1, 8.8], "doubts": ["Some of these results are doubtful; see the notes after them."], "results": {"r²SCAN": {"specific_resistance_fOhm_m2": 0.19, "conductance_per_fOhm_m2": 0.9403, "perfect_crystal's_ballistic_conductance_per_fOhm_m2": 1.15, "percent_of_channels_reflected": 17.9, "program's_estimate_of_the_k_sum's_error_in_the_conductance_percent": 0.6}, "PBEsol": {"specific_resistance_fOhm_m2": 0.184, "conductance_per_fOhm_m2": 0.9482, "perfect_crystal's_ballistic_conductance_per_fOhm_m2": 1.15, "percent_of_channels_reflected": 17.4, "program's_estimate_of_the_k_sum's_error_in_the_conductance_percent": 0.6}, "LAK": {"specific_resistance_fOhm_m2": 0.2, "conductance_per_fOhm_m2": 0.93, "perfect_crystal's_ballistic_conductance_per_fOhm_m2": 1.14, "percent_of_channels_reflected": 18.6, "program's_estimate_of_the_k_sum's_error_in_the_conductance_percent": 0.7}}, "clean_boundary's_specific_resistance_fOhm_m2": {"r²SCAN": 0.153, "PBEsol": 0.151, "LAK": 0.157}, "added_resistance_fOhm_m2": {"r²SCAN": 0.038, "PBEsol": 0.033, "LAK": 0.043}, "added_as_percent_of_the_clean": {"r²SCAN": 25, "PBEsol": 22, "LAK": 27}, "agreement": "All 3 methods with a value have it raise the resistance, by 22% to 27%.", "in_r²SCAN": {"guest's_neighbours_within_1.25_times_its_shortest_bonds_A": {"Cu": [2.38, 2.38, 2.4, 2.4, 2.4, 2.4, 2.5, 2.5, 2.52, 2.52]}, "widening_over_the_clean_boundary_A": 0.01, "grains'_slide_from_the_start_A": 0.0, "largest_change_in_a_distance_under_3.5_A_from_the_start_A": 0.03, "guest's_Bader_charge_e": 0.1}, "notes_on_the_results": {"doubts": ["In r²SCAN and PBEsol and LAK this cell or the clean one lacks the second, refined self-consistent run, so their difference is less sure."]}}, {"guests_per_nm2": 2.47, "guests'_spacing_along_their_rows_and_between_those_A": [6.7, 6.1], "doubts": ["Some of these results are doubtful; see the notes after them."], "results": {"r²SCAN": {"specific_resistance_fOhm_m2": 0.266, "conductance_per_fOhm_m2": 0.8776, "perfect_crystal's_ballistic_conductance_per_fOhm_m2": 1.14, "percent_of_channels_reflected": 23.3, "program's_estimate_of_the_k_sum's_error_in_the_conductance_percent": 0.6}, "PBEsol": {"specific_resistance_fOhm_m2": 0.253, "conductance_per_fOhm_m2": 0.889, "perfect_crystal's_ballistic_conductance_per_fOhm_m2": 1.15, "percent_of_channels_reflected": 22.5, "program's_estimate_of_the_k_sum's_error_in_the_conductance_percent": 0.5}, "LAK": {"specific_resistance_fOhm_m2": 0.283, "conductance_per_fOhm_m2": 0.8625, "perfect_crystal's_ballistic_conductance_per_fOhm_m2": 1.14, "percent_of_channels_reflected": 24.4, "program's_estimate_of_the_k_sum's_error_in_the_conductance_percent": 0.7}}, "clean_boundary's_specific_resistance_fOhm_m2": {"r²SCAN": 0.153, "PBEsol": 0.151, "LAK": 0.157}, "added_resistance_fOhm_m2": {"r²SCAN": 0.113, "PBEsol": 0.102, "LAK": 0.126}, "added_as_percent_of_the_clean": {"r²SCAN": 74, "PBEsol": 68, "LAK": 81}, "agreement": "All 3 methods with a value have it raise the resistance, by 68% to 81%.", "in_r²SCAN": {"guest's_neighbours_within_1.25_times_its_shortest_bonds_A": {"Cu": [2.38, 2.38, 2.4, 2.4, 2.4, 2.4, 2.52, 2.52, 2.52, 2.52]}, "widening_over_the_clean_boundary_A": 0.0, "grains'_slide_from_the_start_A": 0.0, "largest_change_in_a_distance_under_3.5_A_from_the_start_A": 0.09, "guest's_Bader_charge_e": 0.1}, "notes_on_the_results": {"doubts": ["In r²SCAN and PBEsol and LAK this cell or the clean one lacks the second, refined self-consistent run, so their difference is less sure."]}}, {"guests_per_nm2": 4.95, "guests'_spacing_along_their_rows_and_between_those_A": [3.6, 5.6], "doubts": ["Some of these results are doubtful; see the notes after them."], "results": {"r²SCAN": {"specific_resistance_fOhm_m2": 0.425, "conductance_per_fOhm_m2": 0.7695, "perfect_crystal's_ballistic_conductance_per_fOhm_m2": 1.14, "percent_of_channels_reflected": 32.7, "program's_estimate_of_the_k_sum's_error_in_the_conductance_percent": 0.5}, "PBEsol": {"specific_resistance_fOhm_m2": 0.404, "conductance_per_fOhm_m2": 0.7833, "perfect_crystal's_ballistic_conductance_per_fOhm_m2": 1.15, "percent_of_channels_reflected": 31.7, "program's_estimate_of_the_k_sum's_error_in_the_conductance_percent": 0.5}, "LAK": {"specific_resistance_fOhm_m2": 0.454, "conductance_per_fOhm_m2": 0.7514, "perfect_crystal's_ballistic_conductance_per_fOhm_m2": 1.14, "percent_of_channels_reflected": 34.1, "program's_estimate_of_the_k_sum's_error_in_the_conductance_percent": 0.4}}, "clean_boundary's_specific_resistance_fOhm_m2": {"r²SCAN": 0.153, "PBEsol": 0.151, "LAK": 0.157}, "added_resistance_fOhm_m2": {"r²SCAN": 0.272, "PBEsol": 0.253, "LAK": 0.297}, "added_as_percent_of_the_clean": {"r²SCAN": 178, "PBEsol": 167, "LAK": 189}, "agreement": "All 3 methods with a value have it raise the resistance, by 167% to 189%.", "in_r²SCAN": {"guest's_neighbours_within_1.25_times_its_shortest_bonds_A": {"Cu": [2.38, 2.38, 2.39, 2.39, 2.39, 2.39, 2.51, 2.51, 2.52, 2.52]}, "widening_over_the_clean_boundary_A": 0.09, "grains'_slide_from_the_start_A": 0.0, "largest_change_in_a_distance_under_3.5_A_from_the_start_A": 0.05, "guest's_Bader_charge_e": 0.11}, "notes_on_the_results": {"doubts": ["In r²SCAN and PBEsol and LAK this cell or the clean one lacks the second, refined self-consistent run, so their difference is less sure."]}}], "the_boundary": {"about": "In r²SCAN, for the clean boundary in the periodic bicrystal. A bond joins atoms within 3.05 Å. An atom is disturbed if its neighbours lie, as a root mean square, over a tenth of the shortest bond from their places in either grain.", "lattice_constants_A": [3.576, 3.576, 3.576], "energy_J_m2": 0.972, "excess_volume_A3_per_A2": 0.33, "repeat's_area_A2": 20.2, "the_boundary's_plane_is": "a mirror", "disturbed_atoms_per_nm2": 29.7, "net_bonds_missing_per_nm2": 14.8, "shortest_distances_A": {"bicrystal": {"Cu–Cu": 2.29}, "bulk": {"Cu–Cu": 2.53}}}, "structure_at_4.95_guests_per_nm2": {"guest's_place_among_the_atoms_between_counted_from_0": 15, "repeat_in_the_plane_A": [[3.5757, 0.0, 0.0], [0.0, 5.6536, 0.0]], "lower_crystal": {"fills_the_heights_below_A": 2.981, "vectors_A": [[-3.5757, 0.0, 0.0], [0.0, -5.6536, 0.0], [1.7878, -1.6961, 0.5654]], "atoms_A": [["Cu", 2.682, 4.807, 6.09]]}, "atoms_between_A": [["Cu", 0.894, 1.984, 3.262], ["Cu", 2.682, 0.287, 3.821], ["Cu", 0.894, 4.24, 4.391], ["Cu", 2.682, 2.543, 4.965], ["Cu", 0.894, 0.849, 5.52], ["Cu", 2.682, 4.816, 6.074], ["Cu", 0.894, 3.111, 6.65], ["Cu", 2.682, 1.404, 7.23], ["Cu", 0.894, 5.369, 7.789], ["Cu", 2.682, 3.698, 8.315], ["Cu", 0.894, 1.953, 8.908], ["Cu", 2.682, 0.296, 9.543], ["Cu", 0.894, 4.261, 10.107], ["Cu", 2.682, 2.55, 10.463], ["Cu", 0.894, 0.903, 11.612], ["Si", 2.682, 4.78, 11.613], ["Cu", 2.682, 2.55, 12.762], ["Cu", 0.895, 4.261, 13.119], ["Cu", 2.682, 0.296, 13.682], ["Cu", 0.895, 1.953, 14.318], ["Cu", 2.682, 3.698, 14.91], ["Cu", 0.895, 5.37, 15.436], ["Cu", 2.683, 1.405, 15.995], ["Cu", 0.895, 3.112, 16.575], ["Cu", 2.682, 4.816, 17.151], ["Cu", 0.895, 0.85, 17.706], ["Cu", 2.682, 2.544, 18.26], ["Cu", 0.895, 4.241, 18.834], ["Cu", 2.682, 0.287, 19.404], ["Cu", 0.895, 1.984, 19.963]], "upper_crystal": {"fills_the_heights_above_A": 20.245, "vectors_A": [[3.5757, 0.0, 0.0], [0.0, 5.6536, 0.0], [-1.7878, 1.6961, 0.5654]], "atoms_A": [["Cu", 0.895, 0.85, 17.701]]}}, "run_times": ["r²SCAN relaxation between two leads, in our DFT code (54 atoms): 11 s on one H200.", "r²SCAN relaxation of a bicrystal and its third vector, in our DFT code, 2 runs (80 to 160 atoms): 50 to 321 s each on 32 vCPUs (AMD EPYC, Intel Xeon).", "r²SCAN relaxation of a bicrystal and its third vector, in our DFT code, 2 runs (80 to 160 atoms): 12 s each on one H200.", "r²SCAN relaxation between two leads, in our DFT code, 2 runs (108 to 216 atoms): 15 to 28 s each on one H100.", "r²SCAN transmission in our DFT code, 4 runs (84 to 336 atoms): 52 to 404 s each on one H100.", "PBEsol transmission in our DFT code, 3 runs (84 to 336 atoms): 76 to 468 s each on one H100.", "LAK transmission in our DFT code, 3 runs (84 to 336 atoms): 84 to 503 s each on one H100.", "PBEsol transmission in our DFT code (84 atoms): 1,316 s on 32 vCPUs (Intel Xeon).", "LAK transmission in our DFT code (84 atoms): 3,727 s on 32 vCPUs (Intel Xeon).", "r²SCAN relaxation of a bicrystal and its third vector, in our DFT code, 2 runs (40 atoms): 17 to 71 s each on 16 vCPUs (AMD EPYC).", "r²SCAN relaxation between two leads, in our DFT code (54 atoms): 46 s on 32 vCPUs (AMD EPYC)."]}